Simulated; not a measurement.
{"formula": "ScPtZn", "space_group": "Cmcm", "property": "electric field gradients and quadrupole couplings", "method": {"name": "r²SCAN", "program": "dft", "known_error": "In our tests on 74 crystals, 83 quadrupole couplings of various elements lay typically 10% from the measured ones, and within 25% four times in five, though small ones can be far off."}, "notes": ["The gradients are for atoms at rest. Vzz is the tensor's principal value of largest size. A coupling is the size of eQVzz/h, for the isotope's tabulated quadrupole moment Q (Stone, IAEA, INDC(NDS)-0833, 2021).", "Spin–orbit coupling is left out, which can move the gradients at and beside Pt. In our tests it moved some heavy elements' by next to nothing, and Bi's in Bi₂Se₃ by over half."], "caution": "Some of these results are doubtful; see the notes after them.", "values": {"sites": {"Sc": {"Vzz_1e21_V_per_m2": 1.96, "asymmetry": 0.22, "Vzz_axis": "along a", "isotope": "45Sc", "quadrupole_coupling_size_MHz": 10.4, "highest_NQR_line_MHz": 2.22}, "Pt": {"Vzz_1e21_V_per_m2": null}, "Zn": {"Vzz_1e21_V_per_m2": 8.48, "asymmetry": 0.35, "isotope": "67Zn", "quadrupole_coupling_size_MHz": 25.0, "highest_NQR_line_MHz": 7.33}}}, "structure": {"cell": {"a": 4.226, "b": 9.267, "c": 5.241}, "sites": [["Sc", "4c", 0, 0.2896, 0.25], ["Pt", "4c", 0, 0.5989, 0.25], ["Zn", "4a", 0, 0, 0]], "relaxed_in": "r²SCAN", "starting_structure": "a calculated one from the Materials Project"}, "ground_state": {"method": "r²SCAN", "program": "dft", "energy_above_hull_meV_per_atom": 0, "magnetic_order": "none"}, "notes_on_the_results": {"notes": ["In 10²¹ V/m², Vzz comes out as +7.58 (asymmetry 0.60) at Pt. That isn't given as a value, since it's what is left of large parts that cancel, on which our codes have disagreed.", "At Zn, a coarser mesh of k-points may change the gradient by up to a quarter, or by 0.04 × 10²¹ V/m² where it is small.", "The remaining notes are on the crystal's structure and ground state.", "Learned potentials relaxed some other structures of this formula and put them higher, and DFT didn't calculate them, so one may still be lower."]}, "run_times": {"this_property": ["r²SCAN single point with electric field gradients (6 atoms, 3,960 k-points): 12 s on 16 vCPUs (AMD EPYC).", "r²SCAN single point with electric field gradients (6 atoms, 1,764 k-points): 24 s on 4 vCPUs (AMD EPYC).", "Together these used 4.8 vCPU-minutes."]}}